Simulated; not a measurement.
{"what": "Modifying a surface, as before an etch: added HCl, on bare diamond(100), with symmetric dimers (2×1)", "coverage": "1 HCl molecule in the cell, which is 1.0 per nm², or 1/16 for each (1×1) cell of the unreconstructed face", "series": "The coverage changes, through 1, 4, 8, 12 and 16 in the cell.", "method": "Plane-wave PAW DFT in our DFT code, with a smooth cutoff centred on 570 eV, a Γ-centred 3×3 mesh, a dipole correction, and Gaussian smearing of 0.02 eV, extrapolated to zero. Slabs and gases were relaxed in r²SCAN+rVV10. RPBE, rev-vdW-DF2 and HSE06 are single points on the r²SCAN+rVV10 structures and lattice, and of those only rev-vdW-DF2 has dispersion. The cell keeps the untreated lattice, so a modified layer can be strained. Energies have no zero-point, thermal or spin–orbit terms, and none is a barrier. Each slab's energy had a search for lower electronic states, spin-polarised ones included (a lighter one in HSE06). Each gas is the lowest of a few shapes, in each functional's own lowest spin, which needn't be the measured ground state.", "starting_surface": "C₁₂₈H₁₆, over 101.2 Å². The slab was cut from the bulk crystal, with 8 atomic layers and a back of H-ended dimers. The lowest 3 layers and their H are held. In r²SCAN+rVV10 this slab is slightly lower with weak magnetic moments, which may be an artefact of the functional.", "search": "Basin hopping with short anneals, on the learned potentials PET-MAD-XS and PET-MAD-S (1.6), which have no spin, tried 3,950 structures, with the added atoms on the surface, in its bonds and beneath it. The lowest structures with other added elements were also tried here, first on a learned potential. The surface's own atoms could move, but none was added or lost. A structure didn't count if a molecule had come off (but for a hydride that hydrogen bonds hold), if two like added atoms had bonded, if one lay among the held atoms, or if it stood over 6 Å above the starting top. DFT calculated 1 of them and relaxed 1, with PET-MAD-S choosing the optimiser's steps. The lowest in this cell needn't be the real surface's form, nor one that it can reach.", "known_errors": "This kind's check against measurements passed for structures, and missed for energies and levels. In r²SCAN+rVV10, 25 bond lengths of adatoms on metals, Si and Ge were off by a mean 1.3% (0.03 Å), and the commonest site was right in all 30 layers, though for I on Ni(100) the lowest structure was a rebuilt one, and not the measured overlayer. It overbound H, O, Cl and I on metals by a mean 12% of the bond to the free atom (0.41 eV in 14 cases, against a mark of 8%), and by 28% in the four with a halogen. On those 14, rev-vdW-DF2 erred by 12% and RPBE by 5%. They take the lowest calculated coverage, which can be below the measured one. In r²SCAN+rVV10, eight changes of a work function, ionisation energy or electron affinity were off by a mean 38% (0.51 eV, against a mark of 25%), and 11 of 12 measured signs were right. The largest error was 87% (2.6 eV), for O on diamond, where the search found a rebuilt layer that the real surface needn't have. No binding energy was checked on a semiconductor. Against nine measured enthalpies of reactions among main-group gases, the bare electronic energies were off by a mean 2% (0.16 eV) in r²SCAN+rVV10, 8% in RPBE, 5% in rev-vdW-DF2 and 2% in HSE06. Against four of tungsten's fluorides, which also lack spin–orbit coupling, r²SCAN+rVV10 overbound by a mean 7% (0.9 eV). Removal energies haven't been checked against measurements, and aren't etch rates. They can jump by several eV between coverages, with how well the hole heals. Of about 1,600 whose remaining atoms another calculation also reached, a fifth were over 10% lower with the rest in its lowest known form. RPBE's removal energies can be far below the others'. In one test each on Si, TiN and HfO₂, relaxing the slabs in RPBE at its own volume raised them by 1, 5 and 19% (up to 0.65 eV), which closed under a fifth of that difference. A second search, twice as hard and from another seed, ended over 0.05 eV a cell above or below the first in 3 of 78 plain overlayers, and in 33 of 76 rebuilt layers. Those 33 differed by a median 3% of the mean reaction energy (0.04 eV), and four by over 10%. On the same structures and one k-point, VASP differed from our DFT code by a mean 0.7% in both 173 reaction energies (0.01 eV) and 100 removal energies (0.03 eV).", "lowest_structure_in_r²SCAN+rVV10": "The added atoms lie on the surface, and break none of its back bonds. Still whole: 0 of the 1 HCl.", "reaction_energies_eV (negative is downhill)": [{"reaction": "HCl(g) → HCl(surface, split or whole)", "mean_from_the_starting_surface": {"r²SCAN+rVV10": -3.42, "RPBE": -2.71, "rev-vdW-DF2": -3.26, "HSE06": -3.24}, "methods_on_its_sign": "they agree"}], "taking_off_an_atom": {"about": "The energy to take one atom of the surface into the gas, alone or with ligands from within 5 Å. PET-MAD-S ranked up to 12 unlike atoms that have enough within that reach, mostly with only their own and the nearest others, and DFT relaxed what the easiest of those left behind. That had no further search, so each value is an upper bound on its reaction's energy in this cell. A lone atom was taken from a modified site. Bonds and moves are net changes, since a like atom can drop into the hole. Only these products were tried.", "from_this_surface": [{"leaves_as": "CCl(g)", "its_unpaired_electrons_in_r²SCAN+rVV10": 1, "energy_eV": {"r²SCAN+rVV10": 8.49, "RPBE": 7.72, "rev-vdW-DF2": 8.79, "HSE06": 8.74}, "methods_on_the_sign": "they agree", "bonds_cut": {"C–C": 3}, "its_ligands": "It had 1 of its 1 ligand already.", "atoms_tried": 8, "largest_move_of_the_rest_Å": 0.4, "doubts": ["Some of these results are doubtful; see the notes after them."], "notes_on_the_results": {"doubts": ["In r²SCAN+rVV10 the program warned of: unconfirmed state.", "In RPBE the program warned of: unconfirmed state.", "In rev-vdW-DF2 the program warned of: unconfirmed state."]}}], "from_the_starting_surface": [{"leaves_as": "C(g)", "its_unpaired_electrons_in_r²SCAN+rVV10": 2, "energy_eV": {"r²SCAN+rVV10": 9.87, "RPBE": 9.75, "rev-vdW-DF2": 10.45, "HSE06": 10.34}, "methods_on_the_sign": "they agree", "bonds_cut": {"C–C": 3}, "atoms_tried": 3, "largest_move_of_the_rest_Å": 0.55, "doubts": ["Some of these results are doubtful; see the notes after them."], "notes_on_the_results": {"doubts": ["In r²SCAN+rVV10 the program warned of: unconfirmed state.", "In RPBE the program warned of: unconfirmed state.", "In rev-vdW-DF2 the program warned of: unconfirmed state."]}}]}, "the_modified_layer": {"about": "All in r²SCAN+rVV10, as means over each group. For the surface's own atoms, two numbers are the values before and after the modification. Bonds are judged by distance. A back bond joins two of the starting surface's atoms, other than H and terminal groups, and counts as broken once it's 25% longer or another atom has gone into it. ICOHP (more negative for a stronger covalent bond, and not a bond energy) and the bond order ICOBI come from our DFT code's own, still provisional projection, and compare only between bonds of the same elements. Bader's charges are left out where their basins are in doubt. Löwdin's depend on the projection, and show only trends.", "added_atoms": [{"atoms": "1 Cl, bonded to 1 C", "height_over_those_Å": 1.62, "Bader_charge_e": -0.25, "Löwdin_charge_e": -0.03, "Cl–C": {"length_Å": 1.783, "ICOHP_eV": -8.26, "ICOBI": 0.96}}, {"atoms": "1 H, bonded to 1 C", "height_over_those_Å": 1.01, "Bader_charge_e": 0.05, "Löwdin_charge_e": 0.22, "H–C": {"length_Å": 1.089, "ICOHP_eV": -8.33, "ICOBI": 0.91}}], "lowest_and_highest_added_atom_over_the_starting_top_Å": [1.14, 1.72], "mean_distance_to_the_nearest_like_added_atom_Å": {"Cl": 10.06, "H": 10.06}, "the_surface's_atoms": [{"atoms": "1 C, bonded to 1 Cl of the added atoms", "rise_Å": 0.12, "Bader_charge_e": [-0.04, 0.14], "change_of_Löwdin_charge_e": 0.05, "size_of_the_Hirshfeld_moment_μB": [0.26, 0.01], "back_bonds_an_atom": {"before": 3.0, "kept": 3.0}, "kept_back_bonds": {"to": "C", "length_Å": [1.47, 1.559], "ICOHP_eV": [-12.84, -10.24], "ICOBI": [1.186, 0.947]}}, {"atoms": "1 C, bonded to 1 H of the added atoms", "rise_Å": 0.13, "Bader_charge_e": [-0.04, 0.04], "change_of_Löwdin_charge_e": -0.14, "size_of_the_Hirshfeld_moment_μB": [0.26, 0.01], "back_bonds_an_atom": {"before": 3.0, "kept": 3.0}, "kept_back_bonds": {"to": "C", "length_Å": [1.469, 1.558], "ICOHP_eV": [-12.84, -10.2], "ICOBI": [1.184, 0.952]}}], "broken_back_bonds_in_the_cell": 0, "the_cell's_net_and_summed_absolute_moments_μB": {"before": [0.0, 4.2], "after": [0.0, 3.6]}}, "levels_eV": {"about": "The edges are the highest filled and lowest empty levels on the mesh, from the vacuum over the top face. The whole slab's are often states of its untreated back, so the upper half's take only levels with a third or more of their weight above about the starting slab's middle, and can jump by 1 eV or more as a level crosses that share. They are a thin slab's, which may be surface states, and aren't the bulk's ionisation energy or electron affinity.", "edges": {"r²SCAN+rVV10": {"before": {"whole_slab": [-5.97, -4.09], "upper_half": [-5.97, -4.09]}, "after": {"whole_slab": [-5.92, -4.01], "upper_half": [-5.92, -4.01]}}, "HSE06": {"before": {"whole_slab": [-6.35, -3.8], "upper_half": [-6.35, -3.8]}, "after": {"whole_slab": [-6.29, -3.7], "upper_half": [-6.29, -3.7]}}}, "rise_of_the_vacuum_level_over_the_held_atoms'_potential": {"r²SCAN+rVV10": -0.09, "RPBE": -0.11, "rev-vdW-DF2": -0.13, "HSE06": -0.09}}, "other_structures": {"others_that_r²SCAN+rVV10_relaxed_to_within_0.01_to_0.2_eV_a_cell": 0}, "structure": {"about": "Relaxed in r²SCAN+rVV10, in Cartesian Å, and without its 64 deepest atoms.", "cell": [[10.062, 0.0, 0.0], [0.0, 10.062, 0.0], [0.0, 0.0, 27.0]], "added": ["Cl 2.52 6.02 10.75", "H 2.52 8.78 10.17"], "others": ["C 2.52 8.38 9.16", "C 2.52 6.77 9.13", "C 7.55 8.27 9.03", "C 7.55 3.23 9.03", "C 5.03 3.23 9.03", "C 0.00 3.23 9.03", "C 2.52 3.23 9.02", "C 7.55 6.87 9.02", "C 2.52 1.83 9.01", "C 5.02 8.26 9.01", "C 0.01 8.26 9.01", "C 7.55 1.84 9.01", "C 0.00 1.84 9.01", "C 5.03 1.84 9.01", "C 0.01 6.88 9.00", "C 5.02 6.88 9.00", "C 6.29 3.71 8.35", "C 8.80 3.71 8.35", "C 3.77 3.71 8.35", "C 1.26 3.71 8.35", "C 6.29 8.74 8.35", "C 8.81 8.74 8.35", "C 3.76 8.74 8.34", "C 1.27 8.74 8.34", "C 6.29 6.41 8.33", "C 8.81 6.41 8.33", "C 6.29 1.37 8.32", "C 8.80 1.37 8.32", "C 1.26 1.37 8.32", "C 3.77 1.37 8.32", "C 1.27 6.41 8.31", "C 3.76 6.41 8.31", "C 6.29 5.04 7.54", "C 8.81 5.04 7.54", "C 6.29 0.01 7.54", "C 8.80 0.01 7.54", "C 3.77 5.04 7.53", "C 1.26 5.04 7.53", "C 1.26 0.01 7.53", "C 3.77 0.01 7.53", "C 1.28 7.60 7.30", "C 3.75 7.60 7.30", "C 6.29 7.60 7.28", "C 8.80 7.60 7.28", "C 6.29 2.57 7.28", "C 8.80 2.57 7.28", "C 3.77 2.56 7.28", "C 1.26 2.56 7.28", "C 7.55 5.04 6.60", "C 7.55 0.01 6.60", "C 5.03 5.04 6.60", "C 0.00 5.04 6.60", "C 5.03 0.01 6.60", "C 0.00 0.01 6.60", "C 2.52 5.04 6.59", "C 2.52 0.02 6.59", "C 5.02 7.59 6.45", "C 0.01 7.59 6.45", "C 7.55 2.56 6.44", "C 5.03 2.56 6.44", "C 0.00 2.56 6.44", "C 7.55 7.60 6.44", "C 2.52 2.56 6.44", "C 2.52 7.59 6.44", "C 5.03 6.29 5.68", "C 0.00 6.29 5.68", "C 7.55 1.26 5.68", "C 7.55 6.29 5.68", "C 5.03 1.26 5.68", "C 0.00 1.26 5.68", "C 2.52 6.29 5.68", "C 2.52 1.26 5.68", "C 5.03 8.85 5.57", "C 0.00 8.85 5.57", "C 7.55 3.82 5.57", "C 5.03 3.82 5.57", "C 0.00 3.82 5.56", "C 7.55 8.85 5.56", "C 2.52 3.82 5.56", "C 2.52 8.85 5.56"]}, "run_times": ["r²SCAN+rVV10 relaxation of the starting surface in our DFT code, with other functionals' single points (144 atoms): 2,129 s on 16 vCPUs (AMD EPYC).", "r²SCAN+rVV10 relaxations of a gas in our DFT code, with other functionals' single points, 3 runs (1 to 2 atoms): 117 to 727 s each on 8 vCPUs (AMD EPYC, Intel Xeon).", "relaxations with the treatment undone, on the learned potential PET-MAD-S (1.6): 105 s on 16 vCPUs (AMD EPYC 9755).", "r²SCAN+rVV10 relaxations of the surfaces that products leave behind, in our DFT code, with other functionals' single points, 2 runs (143 to 144 atoms): 2,890 to 7,115 s each on 16 vCPUs (AMD EPYC, Intel Xeon).", "HSE06 single points in our DFT code, from r²SCAN+rVV10's states (143 atoms): 88 s on one H200.", "basin hopping on the learned potentials PET-MAD-XS and PET-MAD-S (1.6), 2 runs (146 atoms): 1,535 to 2,144 s each on 16 vCPUs (Intel Xeon).", "r²SCAN+rVV10 relaxations of a coverage's candidates in our DFT code, with other functionals' single points (146 atoms): 3,558 s on 16 vCPUs (Intel Xeon).", "relaxations with a learned potential, and not DFT (146 atoms): 1 s on one shared H100.", "HSE06 single points in our DFT code, from r²SCAN+rVV10's states (146 atoms): 138 s on one H100.", "a look for atoms to remove, on the learned potential PET-MAD-S (1.6): 107 s on 16 vCPUs (AMD EPYC 9755)."]}